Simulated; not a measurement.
{"series": "Knocking atoms off GaN(10-10), with one F on each top Ga and one H on each top N, along the normal", "what_changes": "the kicked atoms", "about": "These values are gathered from the members' own records, and the series may have further members that aren't given here. A pair of members is compared in the methods that have both. The methods disagree on it if two put it in opposite orders, each by more than any stated margin, and it's otherwise too close to tell if one is within that margin. Signs are counted likewise. A percentage is null where the mean size is within the margin. Agreement between methods doesn't show that they're right.", "quantities": [{"quantity": "the least kick that takes it off, in eV", "methods_and_checks": ["Molecular dynamics in r²SCAN in VASP, on few k-points, with each threshold found to within 3%. Where surfaces are compared, each has one site, chosen for its few bonds to the host, and beside a foreign atom if any is. It needn't be the easiest site. A group's atoms all get the same velocity, and the threshold for a recoil of just one of them could be quite different. A sample was searched again in other functionals. Three thresholds in r²SCAN were checked against electron-beam damage. A threshold's largest part is the energy to free an atom, which was checked by 24 elements' cohesive energies, without zero-point or spin–orbit terms. In r²SCAN those are a mean of 0.36 eV (6%) off, and the differences between elements 0.51 eV (25%), of which 94% have the right sign. The three thresholds meet the marks that were set beforehand, and those differences miss theirs, of 20%. Neither check has a surface of this sort, so it's unchecked."], "members": [{"member": "F from atom 96, with 1 bond to Ga", "r²SCAN": 5.93, "PBEsol": 6.17, "RPBE": 5.47}, {"member": "GaF from atom 84, with 3 bonds to N", "r²SCAN": 10.9}, {"member": "H from atom 102, with 1 bond to N", "r²SCAN": 5.33}, {"member": "N from atom 78, with 4 bonds to Ga", "note": "It probably has to squeeze past another atom.", "r²SCAN": 14.5}, {"member": "NH from atom 90, with 3 bonds to Ga", "note": "Its own record lists doubts.", "r²SCAN": 8.2}]}, {"quantity": "the frozen removal energy, in eV", "methods_and_checks": ["In VASP, on few k-points. The energy to take the kicked atoms far away with every atom frozen, theirs and the slab's, as single points on the r²SCAN structure. The slab and the free atoms are each neutral, and each the lowest that a few starting spins led to. The other methods start from r²SCAN's electronic states, and only rVV10 has long-range dispersion. Nothing relaxes, so it's more than a desorption energy. It can't be measured."], "members": [{"member": "F from atom 96, with 1 bond to Ga", "r²SCAN": 5.72, "r²SCAN+rVV10": 5.78, "PBEsol": 5.99, "RPBE": 5.4, "HSE06": 5.62}, {"member": "GaF from atom 84, with 3 bonds to N", "r²SCAN": 6.73, "r²SCAN+rVV10": 7.05, "PBEsol": 6.75, "RPBE": 5.27, "HSE06": 6.85}, {"member": "H from atom 102, with 1 bond to N", "r²SCAN": 5.14, "r²SCAN+rVV10": 5.18, "PBEsol": 5.35, "RPBE": 4.93, "HSE06": 5.25}, {"member": "N from atom 78, with 4 bonds to Ga", "r²SCAN": 9.35, "r²SCAN+rVV10": 9.47, "PBEsol": 9.56, "RPBE": 8.5, "HSE06": 9.47}, {"member": "NH from atom 90, with 3 bonds to Ga", "note": "Its own record lists doubts.", "r²SCAN": 6.7, "r²SCAN+rVV10": 6.84, "PBEsol": 7.03, "RPBE": 5.87, "HSE06": 6.67}], "agreement": {"margin": 0.1, "all methods": {"on_each_member's_sign": {"agree": 5, "disagree": 0}, "on_each_pair's_order": {"agree": 8, "disagree": 2}}, "r²SCAN+rVV10 against r²SCAN": {"on_each_member's_sign": {"agree": 5, "disagree": 0}, "on_each_pair's_order": {"agree": 9, "disagree": 0, "too_close_to_tell": 1}, "mean_difference": 0.136, "mean_absolute_difference_as_percent_of_the_mean_size": 2.0, "mean_absolute_difference_in_changes_between_members_as_percent_of_their_mean_size": 6.8}, "PBEsol against r²SCAN": {"on_each_member's_sign": {"agree": 5, "disagree": 0}, "on_each_pair's_order": {"agree": 9, "disagree": 0, "too_close_to_tell": 1}, "mean_difference": 0.208, "mean_absolute_difference_as_percent_of_the_mean_size": 3.1, "mean_absolute_difference_in_changes_between_members_as_percent_of_their_mean_size": 7.2}, "RPBE against r²SCAN": {"on_each_member's_sign": {"agree": 5, "disagree": 0}, "on_each_pair's_order": {"agree": 8, "disagree": 1, "too_close_to_tell": 1}, "mean_difference": -0.734, "mean_absolute_difference_as_percent_of_the_mean_size": 10.9, "mean_absolute_difference_in_changes_between_members_as_percent_of_their_mean_size": 32.1}, "HSE06 against r²SCAN": {"on_each_member's_sign": {"agree": 5, "disagree": 0}, "on_each_pair's_order": {"agree": 9, "disagree": 0, "too_close_to_tell": 1}, "mean_difference": 0.044, "mean_absolute_difference_as_percent_of_the_mean_size": 1.4, "mean_absolute_difference_in_changes_between_members_as_percent_of_their_mean_size": 6.3}}}]}